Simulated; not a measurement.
{"material": "amorphous SiO₂/largely crystalline HfO₂ with an oxide layer of 50% Nb and 50% Zr", "family": "dipole layers between amorphous silica and largely crystalline hafnia", "design": {"dopant": "Nb", "codopant": "Zr", "share": 50}, "added_cations_1e14_per_cm2": {"Nb": 3.63, "Zr": 3.63}, "method": "Learned potentials made this structure. NEP89 quenched the two films, and PET-MAD relaxed them, and then, with every mass set to 25 u, melted the middle of the stack at 5000 K, held it at 3200 K for 4.5 ps, cooled it to 1400 K in 9 ps and then to 100 K, and relaxed it. r²SCAN at 500 eV (PAW, Γ point, dipole correction) then relaxed it for up to 12 steps, towards 0.12 eV/Å. Atoms tagged 0 stayed where the potentials put them, and those tagged 2 moved as one body. The undoped stacks' and crystalline oxides' values were calculated beforehand in the DFT code, with the same PAW files. A threshold shift is the vacuum step of a blank, which is the same stack with a layer of HfO₂, less this stack's.", "check_against_measurements": "This method missed its check: for six elements, differences between mean shifts were 0.32 V off, where 0.25 was allowed and predicting no change gives 0.44. That supports a large change's direction, and not its size. The other quantities are unchecked. No measured shift was compared for Nb. No measured shift was compared for Zr.", "limits": "There is no silicon channel, gate metal or fixed charge, and the layer was put at the interface by hand. The potentials have no explicit long-range electrostatics. PET-MAD's energies favour large dipoles more than r²SCAN's do, so it probably exaggerates differences between layers. The slab's free faces can set its gap. The melt's height is fixed by an assumed volume for each oxide, which the added thickness mostly repeats.", "note": "This is one small glass. Its step scatters from glass to glass by 0.6 to 1.2 V, depending on the layer, so only the mean of many is a prediction. A state's shares are as the DFT code divides it among the atoms, and another division would give other shares.", "zero_of_the_shifts": "The blank only adds HfO₂ to HfO₂, which should shift nothing, yet its vacuum step lies 0.26 ± 0.05 V from that of the stack with no layer, for an unknown cause. So the zero of these shifts is unsure by about that much, and those from the blank were mostly more negative than the measured ones. This layer's mean shift is negative from the blank and positive from the stack with no layer, so the calculation doesn't show which way it moves a threshold.", "threshold_shift_of_all_cells_V": {"mean": -0.132, "standard_error": 0.067, "cells": 126, "mean_from_the_stack_with_no_layer": 0.133}, "r2SCAN": {"vacuum_step_hafnia_less_silica_eV": -1.001, "slab_gap_eV": 3.358, "highest_filled_state_shares": {"Si": 0.0, "O": 0.97, "Hf": 0.01, "Nb": 0.01, "Zr": 0.01}, "lowest_empty_state_shares": {"Si": 0.0, "O": 0.32, "Hf": 0.03, "Nb": 0.64, "Zr": 0.01}, "threshold_shift_V": -0.542, "largest_force_left_eV_per_angstrom": 0.721, "dopants": {"Nb": {"effective_coordination_number": 4.64, "oxygen_bond_angstrom": 1.935, "share_of_its_oxygens_on_Si": 0.0, "share_of_its_oxygens_on_Hf": 0.5}, "Zr": {"effective_coordination_number": 4.67, "oxygen_bond_angstrom": 2.046, "share_of_its_oxygens_on_Si": 0.17, "share_of_its_oxygens_on_Hf": 0.39}}, "Si_O_Si_bridges": 47, "oxygens_on_one_Si": 2, "O_O_bonds": 0}, "structure_from_the_learned_potentials": {"cell_angstrom": [10.5, 10.5, 30.0], "elements": "Si O Si Si Si O O O O Si O O Si O O O O O Si O O Si O O Si Si O Si O Si O O O O Si O O Si O Si O O O Si Si O Si Si Si O Si O O O Si O O O O O O O O Si O O O O O Si O O Hf O Hf O O O O O O Hf O O O Hf Hf O Hf O O Hf Hf Hf O O Hf O Hf O O Hf Hf Hf O Hf O O O Hf O O Hf Hf Hf O O O O O O Hf O O Hf O O O O O O O O O O Hf O O Hf Hf O O O O O Nb O O Nb O Zr O O Zr Nb O O O O Nb Zr O Zr O O O O O O O", "tags": "00001001110001000001110011011001110110111000011011000011100110111100100022121212221221212222211121112112212222112212212112211122222111111211111111111111111111111111111111", "positions_angstrom": [[8.664, 9.329, 6.471], [10.185, 8.838, 6.41], [7.684, 6.596, 6.324], [7.259, 2.282, 8.75], [8.868, 8.586, 11.339], [2.057, 10.131, 6.392], [5.978, 1.662, 7.956], [2.696, 5.509, 11.467], [4.409, 7.393, 12.16], [2.799, 2.383, 9.308], [9.453, 3.037, 5.477], [3.985, 9.291, 7.867], [4.941, 5.082, 6.497], [10.196, 0.156, 9.45], [10.035, 4.465, 7.726], [1.264, 8.725, 8.456], [8.048, 9.364, 7.991], [1.68, 3.224, 8.524], [7.469, 8.053, 8.791], [3.435, 9.772, 12.776], [3.574, 7.297, 9.69], [1.893, 9.959, 12.389], [6.226, 5.941, 5.981], [8.746, 0.332, 5.861], [5.271, 4.358, 9.41], [3.951, 6.386, 10.994], [8.416, 2.32, 7.635], [9.194, 0.851, 10.548], [4.17, 3.182, 9.553], [5.539, 1.998, 6.411], [4.389, 0.881, 6.14], [0.455, 6.199, 12.651], [10.216, 8.222, 10.498], [7.805, 1.394, 9.967], [3.386, 0.126, 7.182], [2.194, 2.027, 10.753], [0.504, 4.958, 10.197], [2.026, 5.938, 6.345], [8.818, 10.18, 11.604], [4.72, 8.992, 12.1], [6.761, 3.715, 9.327], [6.88, 1.986, 5.488], [7.811, 8.13, 5.723], [4.512, 8.522, 9.169], [0.859, 4.606, 8.64], [10.023, 2.037, 11.255], [1.026, 2.18, 11.849], [1.22, 8.806, 6.834], [1.16, 5.106, 11.692], [5.161, 5.358, 10.667], [9.922, 4.499, 6.098], [8.8, 5.603, 5.702], [1.813, 5.718, 7.946], [5.887, 7.891, 8.65], [10.429, 7.502, 13.434], [1.095, 3.67, 12.478], [5.988, 9.288, 13.019], [4.932, 5.23, 8.101], [3.539, 5.602, 5.879], [1.772, 9.727, 10.806], [1.301, 0.907, 12.839], [0.9, 5.006, 5.581], [4.808, 9.427, 10.514], [0.614, 9.344, 9.754], [7.691, 8.064, 10.388], [8.981, 7.884, 12.783], [4.967, 3.49, 6.187], [1.839, 7.519, 6.092], [1.016, 8.804, 13.22], [8.409, 1.913, 6.064], [7.998, 6.759, 7.939], [3.024, 1.074, 8.425], [6.223, 5.245, 22.997], [7.335, 3.495, 22.706], [4.592, 10.365, 20.375], [10.056, 10.493, 22.509], [0.722, 7.005, 19.029], [7.665, 1.746, 24.52], [8.529, 6.742, 18.428], [4.856, 1.743, 24.472], [10.055, 3.488, 22.504], [3.559, 10.492, 24.095], [2.754, 3.483, 19.169], [2.086, 10.492, 22.703], [7.336, 10.497, 22.707], [1.957, 8.71, 19.187], [0.971, 1.742, 22.986], [8.616, 5.341, 20.624], [0.973, 8.742, 22.988], [2.414, 8.744, 24.518], [2.414, 1.745, 24.512], [8.811, 3.493, 24.093], [0.973, 5.241, 22.987], [9.654, 3.474, 20.452], [0.677, 1.815, 20.63], [6.013, 7.056, 18.848], [6.224, 8.747, 22.995], [5.371, 9.939, 15.961], [9.787, 6.994, 20.391], [0.149, 4.001, 18.767], [4.807, 10.495, 22.512], [4.646, 6.948, 20.399], [1.868, 5.25, 19.317], [8.81, 10.495, 24.095], [7.667, 5.244, 24.523], [2.168, 1.516, 18.881], [10.108, 1.744, 24.465], [4.857, 5.244, 24.471], [2.085, 6.992, 22.704], [6.22, 1.746, 22.996], [3.461, 1.586, 20.583], [3.345, 6.694, 18.646], [3.559, 6.992, 24.097], [3.557, 3.492, 24.095], [9.906, 0.032, 20.35], [10.054, 6.992, 22.505], [4.857, 8.742, 24.468], [5.925, 1.826, 20.772], [2.414, 5.242, 24.517], [7.244, 7.106, 15.016], [8.103, 3.457, 19.071], [8.813, 6.993, 24.096], [7.667, 8.749, 24.522], [0.777, 10.38, 18.889], [4.347, 3.454, 20.461], [0.632, 5.208, 20.926], [4.806, 6.993, 22.512], [10.109, 5.241, 24.462], [4.806, 3.493, 22.513], [2.086, 3.494, 22.7], [10.109, 8.738, 24.464], [5.948, 5.255, 20.842], [0.043, 9.975, 16.184], [5.958, 8.684, 20.859], [3.385, 5.305, 20.749], [7.232, 8.712, 18.878], [3.415, 8.594, 20.601], [7.335, 6.996, 22.712], [7.191, 1.648, 19.183], [7.166, 5.268, 19.144], [7.051, 4.891, 16.945], [8.68, 8.732, 20.276], [3.275, 10.27, 18.768], [0.654, 8.772, 20.888], [9.317, 2.04, 16.531], [5.688, 3.566, 16.846], [2.148, 8.276, 17.182], [8.107, 0.018, 14.865], [3.081, 6.356, 16.647], [4.41, 5.102, 16.352], [8.6, 6.52, 16.294], [10.315, 7.514, 15.036], [5.486, 3.864, 18.763], [6.787, 9.025, 14.856], [4.277, 0.954, 16.057], [8.585, 0.203, 18.573], [4.124, 1.865, 17.637], [8.65, 1.632, 20.675], [2.726, 0.146, 15.386], [8.944, 0.222, 16.527], [1.641, 8.954, 15.453], [6.045, 10.368, 18.945], [0.137, 3.526, 16.846], [4.955, 2.508, 15.248], [7.854, 8.875, 16.901], [1.708, 5.213, 17.039], [6.729, 2.029, 17.184], [9.63, 4.961, 15.831], [2.805, 7.237, 15.028], [1.519, 2.166, 17.093]]}, "structure_after_r2SCAN": {"cell_angstrom": [10.5, 10.5, 30.0], "elements": "Si O Si Si Si O O O O Si O O Si O O O O O Si O O Si O O Si Si O Si O Si O O O O Si O O Si O Si O O O Si Si O Si Si Si O Si O O O Si O O O O O O O O Si O O O O O Si O O Hf O Hf O O O O O O Hf O O O Hf Hf O Hf O O Hf Hf Hf O O Hf O Hf O O Hf Hf Hf O Hf O O O Hf O O Hf Hf Hf O O O O O O Hf O O Hf O O O O O O O O O O Hf O O Hf Hf O O O O O Nb O O Nb O Zr O O Zr Nb O O O O Nb Zr O Zr O O O O O O O", "tags": "00001001110001000001110011011001110110111000011011000011100110111100100022121212221221212222211121112112212222112212212112211122222111111211111111111111111111111111111111", "positions_angstrom": [[8.664, 9.329, 6.471], [10.185, 8.838, 6.41], [7.684, 6.596, 6.324], [7.259, 2.282, 8.75], [8.882, 8.574, 11.331], [2.057, 10.131, 6.392], [5.978, 1.662, 7.956], [2.726, 5.49, 11.453], [4.415, 7.407, 12.164], [2.802, 2.386, 9.308], [9.453, 3.037, 5.477], [3.985, 9.291, 7.867], [4.941, 5.082, 6.497], [10.218, 0.159, 9.449], [10.035, 4.465, 7.726], [1.264, 8.725, 8.456], [8.048, 9.364, 7.991], [1.68, 3.224, 8.524], [7.469, 8.053, 8.791], [3.484, 9.815, 12.754], [3.575, 7.3, 9.696], [1.927, 9.953, 12.431], [6.226, 5.941, 5.981], [8.746, 0.332, 5.861], [5.276, 4.363, 9.412], [3.969, 6.397, 11.003], [8.416, 2.32, 7.635], [9.207, 0.847, 10.54], [4.172, 3.188, 9.548], [5.539, 1.998, 6.411], [4.389, 0.881, 6.14], [0.479, 6.178, 12.598], [10.217, 8.217, 10.474], [7.815, 1.395, 9.962], [3.386, 0.126, 7.182], [2.208, 2.014, 10.749], [0.515, 4.942, 10.193], [2.026, 5.938, 6.345], [8.829, 10.17, 11.587], [4.76, 9.006, 12.117], [6.765, 3.717, 9.318], [6.88, 1.986, 5.488], [7.811, 8.13, 5.723], [4.512, 8.522, 9.169], [0.859, 4.606, 8.64], [10.035, 2.033, 11.248], [1.039, 2.159, 11.844], [1.22, 8.806, 6.834], [1.194, 5.08, 11.671], [5.18, 5.371, 10.662], [9.922, 4.499, 6.098], [8.8, 5.603, 5.702], [1.813, 5.718, 7.946], [5.887, 7.891, 8.65], [10.477, 7.472, 13.401], [1.122, 3.652, 12.471], [6.006, 9.273, 13.084], [4.932, 5.23, 8.101], [3.539, 5.602, 5.879], [1.769, 9.708, 10.844], [1.297, 0.899, 12.844], [0.9, 5.006, 5.581], [4.845, 9.42, 10.516], [0.632, 9.344, 9.767], [7.698, 8.045, 10.389], [9.037, 7.88, 12.77], [4.967, 3.49, 6.187], [1.839, 7.519, 6.092], [1.082, 8.766, 13.256], [8.409, 1.913, 6.064], [7.998, 6.759, 7.939], [3.024, 1.074, 8.425], [6.415, 5.256, 22.989], [7.527, 3.506, 22.698], [4.799, 10.441, 20.349], [10.248, 10.503, 22.501], [1.034, 7.002, 19.043], [7.857, 1.757, 24.512], [8.792, 6.78, 18.333], [5.048, 1.753, 24.464], [10.247, 3.499, 22.496], [3.751, 10.503, 24.087], [3.195, 3.533, 19.098], [2.279, 10.502, 22.695], [7.528, 10.508, 22.699], [2.139, 8.822, 19.122], [1.163, 1.753, 22.978], [8.872, 5.372, 20.569], [1.165, 8.753, 22.98], [2.606, 8.754, 24.51], [2.606, 1.756, 24.503], [9.003, 3.503, 24.085], [1.165, 5.252, 22.978], [9.923, 3.493, 20.431], [0.9, 1.808, 20.772], [6.269, 7.058, 18.888], [6.416, 8.757, 22.987], [5.183, 10.027, 15.993], [10.047, 7.016, 20.357], [0.678, 3.532, 18.763], [4.999, 10.506, 22.504], [4.856, 6.963, 20.384], [2.176, 5.232, 19.315], [9.002, 10.505, 24.087], [7.859, 5.254, 24.514], [2.298, 1.671, 19.085], [10.3, 1.754, 24.457], [5.049, 5.254, 24.463], [2.277, 7.003, 22.696], [6.412, 1.756, 22.988], [3.658, 1.642, 20.626], [3.679, 6.571, 18.619], [3.751, 7.002, 24.088], [3.749, 3.503, 24.087], [10.052, 0.033, 20.359], [10.246, 7.002, 22.497], [5.049, 8.753, 24.46], [6.144, 1.853, 20.789], [2.606, 5.253, 24.509], [7.366, 7.204, 15.108], [8.515, 3.494, 18.98], [9.005, 7.003, 24.088], [7.859, 8.759, 24.514], [0.956, 10.48, 18.932], [4.692, 3.502, 20.444], [0.851, 5.164, 20.862], [4.998, 7.004, 22.504], [10.301, 5.251, 24.453], [4.998, 3.503, 22.505], [2.278, 3.505, 22.692], [10.301, 8.748, 24.456], [6.155, 5.241, 20.812], [-0.022, 9.595, 16.425], [6.145, 8.728, 20.84], [3.604, 5.325, 20.788], [7.376, 8.764, 18.927], [3.636, 8.654, 20.456], [7.527, 7.007, 22.704], [7.414, 1.772, 19.165], [7.42, 5.263, 19.087], [7.272, 4.925, 16.979], [8.908, 8.744, 20.243], [3.443, 10.459, 18.675], [0.864, 8.787, 20.864], [9.946, 1.867, 16.379], [5.878, 3.295, 16.801], [2.497, 8.235, 17.204], [8.207, -0.005, 14.882], [3.407, 6.266, 16.628], [4.705, 4.984, 16.331], [8.667, 6.271, 16.31], [10.402, 7.34, 14.989], [5.983, 3.717, 18.808], [6.769, 9.094, 14.985], [3.983, 0.942, 16.255], [8.8, 0.301, 18.578], [4.746, 1.941, 17.756], [8.845, 1.685, 20.677], [2.558, -0.026, 15.321], [9.06, 0.228, 16.536], [1.631, 8.753, 15.531], [6.27, 10.471, 18.978], [0.624, 3.41, 16.757], [4.885, 2.328, 15.345], [7.684, 9.097, 16.978], [2.0, 5.14, 17.072], [7.27, 2.066, 16.997], [9.919, 4.773, 16.002], [2.893, 7.075, 15.04], [2.236, 2.011, 17.017]]}, "run_times": ["melt and quench of 2 cells with the learned potential PET-MAD, 64 runs (170 atoms): 2,002 to 7,638 s each on 4 vCPUs (AMD EPYC, Intel Xeon).", "r²SCAN relaxation, 128 runs (170 atoms): 120 to 1,322 s each on 16 vCPUs (AMD EPYC, Intel Xeon).", "HSE06 single point, 4 runs (170 atoms): 693 to 792 s each on 16 vCPUs (AMD EPYC)."]}